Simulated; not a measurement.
{"formula": "SrAl2Ge2", "space_group": "P-3m1", "property": "surface energy and work function", "of": {"face": "(0 0 0 1)", "termination": "Al, with Ge at 0.77 Å beneath it as cut"}, "method": {"name": "r²SCAN on a slab", "program": "dft", "known_error": "In our r²SCAN tests, work functions were 0.2 eV too low on average and up to 0.7 (37 faces of 16 crystals), and five elements' mean surface energies within 21% of measurement; compounds' are untested."}, "notes": ["The surface stress is rough: in our test on one face of a metal, it went from 0.8 to 1.9 N/m with the mesh and the thickness.", "The cut breaks 12.9 Al–Ge (2.62 Å) bonds per nm², besides 19.4 Al–Al (3.06 Å) contacts, for the two new faces together.", "The slab is bare and stoichiometric. A learned potential (PET-OMat) chose its cut and starting positions, from which r²SCAN relaxed it. A reconstruction may have been missed, and no other thickness was tried."], "caution": "Some of these results are doubtful; see the notes after them.", "values": {"surface_energy_J_per_m2": 0.85, "work_function_eV": 4.31, "tensile_surface_stress_averaged_over_directions_N_per_m": 0.3, "outer_atoms_move_out_from_slab_middle_A": {"Al": -0.18}}, "structure": {"cell": {"a": 4.226, "c": 7.472}, "sites": [["Sr", "1a", 0, 0, 0], ["Al", "2d", "1/3", "2/3", 0.3762], ["Ge", "2d", "1/3", "2/3", 0.7265]], "relaxed_in": "r²SCAN", "starting_structure": "a calculated one from the Materials Project", "slab": {"atoms": 10, "thickness_A": 14.9, "surface_cell": {"a": 4.23, "b": 4.23, "gamma": 120.0}}}, "ground_state": {"method": "r²SCAN", "program": "dft", "energy_above_hull_meV_per_atom": 0, "magnetic_order": "none"}, "notes_on_the_results": {"notes": ["Those differ slightly, which adds to the error of any difference between the runs, and can by itself fail a check.", "The slab has a gap of 0.16 eV, at whose middle the Fermi level is taken.", "Another cut of this face gives 1.01 J/m².", "The remaining notes are on the crystal's structure and ground state.", "Learned potentials relaxed some other structures of this formula and put them higher, and DFT didn't calculate them, so one may still be lower.", "The ground state's bands, in r²SCAN, touch or overlap only slightly, and that functional can close a real gap."]}, "run_times": {"this_property": ["The learned potential PET-OMat, first guess at the structure, which DFT may not use (5 atoms): 14 s on 4 vCPUs (AMD EPYC).", "The learned potential PET-OMat, screening and relaxations of candidate slabs, 3 runs (at most 112 atoms): from 23 s (1 face) to 3.6 min (12 faces) on 16 vCPUs (AMD EPYC), summing to 4.6 min.", "r²SCAN relaxation in a fixed cell, 5 runs (cell with vacuum): from 7 s (10 atoms, 81 k-points, 4 steps) to 39 s (40 atoms, 25 k-points, 5 steps) on 16 vCPUs (AMD EPYC), summing to 2.2 min.", "r²SCAN single point, 5 runs: from 15 s (10 atoms, 936 k-points) to 52 s (40 atoms, 56 k-points, cell with vacuum) on 16 vCPUs (AMD EPYC), summing to 2.9 min.", "r²SCAN single point, 4 runs: from 14 s (10 atoms, 169 k-points, cell with vacuum) to 62 s (5 atoms, 1,872 k-points) on 4 vCPUs (AMD EPYC), summing to 2.5 min.", "r²SCAN single point with band energies (10 atoms, 169 k-points, bands at 16 k-points, cell with vacuum): 18 s on 4 vCPUs (AMD EPYC).", "r²SCAN single point with band energies (40 atoms, 56 k-points, bands at 16 k-points, cell with vacuum): 71 s on 16 vCPUs (AMD EPYC).", "r²SCAN single point (20 atoms, 104 k-points, cell with vacuum): 38 s on 16 vCPUs (AMD EPYC).", "Together these used 3.3 vCPU-hours.", "These runs were for 5 cuts of its faces together."]}}